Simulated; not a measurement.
{"step": "COOH* → CO* + OH*", "face": "W(110)", "about": "Part of a network of reactions for the thermal atomic layer deposition of W on itself. The slab was cut from the crystal at rev-vdW-DF2's lattice (a = 3.172 Å), and is 6.7 Å thick, with its lowest 50% of atoms held. In rev-vdW-DF2's tests of this slab with Cl, CO and an adatom, a finer k-mesh than the energies' moved an energy of adsorption by up to 0.04 eV (2.1%), a wider cell (where the site was the same) by 0.010 eV (0.5%), and more held layers by 0.02 eV (0.8%), where the percentages are of those energies' mean size.", "method": "Plane-wave PAW DFT in our DFT code. rev-vdW-DF2 made the structures and vibrations, from starts that learned potentials proposed, and r²SCAN+rVV10, optB88-vdW and RPBE are single points on those structures. optB88-vdW is close kin to rev-vdW-DF2, so their agreement shows little, and RPBE has no dispersion, so it binds large fragments too weakly. A star marks what is adsorbed. Each fragment is alone in its cell on a clean face, where a film that grows is crowded and rough. Energies are electronic, with no zero-point energy unless they say so. The slab is W64, with its lowest 32 atoms held, in a cell of 1.14 nm² by 22.5 Å, with a dipole correction. Its k-mesh is 3×3 for structures and 3×3 for energies, which are extrapolated from a Gaussian smearing of 0.2 eV. Each energy had a search for lower electronic states. rev-vdW-DF2's also tested for a magnet, and the other methods have spin only where it found one. Wavenumbers are with the slab held still, so by the reduced mass the stretch of a bond to one of its atoms is too low, by up to about half where that atom is much the lighter. Reactants and products are each at their lowest found, and apart, from runs that aren't among those timed here. Atoms count as bonded within 1.22 times the sum of their covalent radii plus 0.1 Å, and hollows of different stacking aren't told apart.", "search": "The learned potential PET-MAD began 18 scans and 40 guesses with the bonds half made, and refined the lowest, which it also tried at 24 other places. Another learned potential climbed from 32 copies of the lowest tops. DFT tried 3 of the lowest paths, and a lower one may exist. Moves between sites and conformers are taken to be faster than the step. One calculator jumped between all these structures, which is the likely cause of any warning on its trajectory's energy.", "known_errors": ["Against 15 barriers of small molecules on Ru, Rh, Ir and NiAl, derived from measurements (three are those of functionals that match molecular beams, one of them RPBE), the mean absolute error was 0.41 eV (46% of the mean size) in rev-vdW-DF2, 0.50 (55%) in r²SCAN+rVV10, 0.35 (39%) in optB88-vdW and 0.16 (18%) in RPBE. On average rev-vdW-DF2 put the 7 from the gas 0.56 eV (77%) too low, the 5 splittings on the surface 0.29 eV (31%) too low and the 3 recombinations 0.28 eV (22%) too high. In rev-vdW-DF2, 29 differences between them of over 0.2 eV (0.87 on average) were 58% off, and 86% had the right sign. So rev-vdW-DF2 missed our pass mark (0.2 eV and 25%, with differences under 50% off and 85% right in sign). RPBE met it. Trends between faces are barely tested. No measured case had a halogen, a precursor or a large ligand, or was on Mo or a silicide.", "A random 162 steps were searched again on PET-MAD alone, about three times as hard and from another seed. In rev-vdW-DF2 its top was over 0.1 eV lower (about 14% of a typical barrier) in 24, and that much higher in 11. Only 10 of the lower ones were converged saddles that lead to the products, and those were at most 0.5 eV lower.", "As a test of the program alone, VASP made r²SCAN+rVV10 single points on the same structures for 1099 steps of smaller fragments without spin. Its barriers differed from our DFT code's by a mean 0.004 eV (0.6% of their mean size), and by at most 0.03."], "outcome": "The top is a saddle that was converged on DFT's forces, with a negative curvature along its mode. DFT relaxations from its two sides gave the structures before and after it. Those could stop at 0.05 eV/Å, so either may be a shelf and no true minimum.", "top_above_the_reactants_eV": {"rev-vdW-DF2": 0.38, "r²SCAN+rVV10": 0.43, "optB88-vdW": 0.33, "RPBE": 0.4, "range": "0.10 eV, 26% of their mean size (0.10 eV without RPBE)"}, "reaction_energy_eV": {"rev-vdW-DF2": -1.08, "r²SCAN+rVV10": -1.25, "optB88-vdW": -1.1, "RPBE": -0.98, "range": "0.27 eV, 24% of their mean size (0.17 eV without RPBE)", "signs": "agree"}, "rates": {"about": "By transition-state theory, at kT/h over the highest in free energy of the top and the two sides, with no tunnelling, diffusion or count of equivalent paths. Where two fragments meet, a constant is per site, and is to be multiplied by both coverages. The adsorbate's atoms vibrate harmonically on a rigid slab, with imaginary modes and those under 50 cm⁻¹ raised to that, which understates the entropy of what is loosely bound.", "°C": [200, 300, 400], "forward": {"rev-vdW-DF2_zero_point_change_to_the_top_eV": -0.07, "rev-vdW-DF2_prefactor_over_the_top_at_300_°C_per_s": "4.8e+12", "log10_rate_constant_per_s": {"rev-vdW-DF2": [9.3, 9.9, 10.4], "r²SCAN+rVV10": [8.7, 9.5, 10.0], "optB88-vdW": [9.8, 10.4, 10.8], "RPBE": [9.1, 9.8, 10.3], "range": [1.1, 0.9, 0.8], "range_without_RPBE": [1.1, 0.9, 0.8]}}, "backward": {"rev-vdW-DF2_zero_point_change_to_the_top_eV": 0.0, "rev-vdW-DF2_prefactor_over_the_top_at_300_°C_per_s": "3.4e+12", "log10_rate_constant_per_s": {"rev-vdW-DF2": [-3.1, -0.3, 1.6], "r²SCAN+rVV10": [-5.4, -2.2, 0.0], "optB88-vdW": [-2.7, 0.0, 1.8], "RPBE": [-2.2, 0.4, 2.2], "range": [3.2, 2.6, 2.2], "range_without_RPBE": [2.7, 2.2, 1.8]}}}, "in_rev-vdW-DF2": {"apart": {"COOH*": "O to 2 W; C to 2 W", "CO*": "C to 2 W; O to 1 W", "OH*": "O to 3 W"}, "along_the_path": {"before": {"eV_against_the_top_on_the_structures_mesh": -0.23, "parting_C2–O3_Å": 1.43, "bonded": "O to 1 W (×2); C to 3 W"}, "top": {"eV_against_the_top_on_the_structures_mesh": 0.0, "parting_C2–O3_Å": 1.83, "bonded": "O to 1 W (×2); C to 2 W"}, "after": {"eV_against_the_top_on_the_structures_mesh": -0.9, "parting_C2–O3_Å": 2.99, "bonded": "C to 2 W; O to 1 W"}}, "at_the_top": {"bonds_to_the_slab_Å": {"O1–W(s)": [2.23], "C2–W(s)": [2.08, 2.33], "O3–W(s)": [2.09]}, "own_bonds_Å": {"O1–C2": 1.25, "O3–H4": 0.98}, "bader_charge_e": -1.11, "bader_charges_e": {"O1": -1.14, "C2": 0.5, "O3": -1.02, "H4": 0.56}, "work_function_eV": {"clean": 5.02, "with_it": 4.95}, "d_band_centre_of_the_bonded_atoms_when_clean_eV": 0.0, "largest_move_of_a_slab_atom_Å": 0.12, "wavenumbers_cm-1": "341i 135 162 230 323 416 450 509 618 740 1422 3567", "structure_Å": "O1 0.00 0.00 2.23; C2 -0.04 1.12 1.68; O3 1.48 2.03 2.14; H4 2.04 1.43 2.68; W(s) 0.12 -0.57 0.09; W(s) -0.88 2.08 0.05; W(s) 1.97 2.06 0.11"}}, "run_times": ["a search for a fragment's poses with the learned potential PET-MAD (68 atoms): 405 s on 16 vCPUs (Intel Xeon).", "a search for a step's saddles with the learned potential PET-MAD (68 atoms): 487 s on 16 vCPUs (AMD EPYC).", "rev-vdW-DF2 search for a saddle and its ends in our DFT code, with the learned potential PET-MAD choosing the steps (68 atoms): 1,136 s on 16 vCPUs (AMD EPYC).", "rev-vdW-DF2 relaxation of a slab in our DFT code (64 atoms): 78 s on 16 vCPUs (Intel Xeon).", "rev-vdW-DF2 single point on a slab in our DFT code, with a search for lower electronic states, 3 runs (64 to 68 atoms): 35 to 373 s each on 16 vCPUs (AMD EPYC, Intel Xeon).", "r²SCAN+rVV10 single point on a slab in our DFT code, with a search for lower electronic states, 2 runs (64 to 68 atoms): 196 to 219 s each on 16 vCPUs (Intel Xeon).", "optB88-vdW single point on a slab in our DFT code, with a search for lower electronic states, 2 runs (64 to 68 atoms): 44 to 75 s each on 16 vCPUs (AMD EPYC).", "RPBE single point on a slab in our DFT code, with a search for lower electronic states, 2 runs (64 to 68 atoms): 36 to 51 s each on 16 vCPUs (AMD EPYC, Intel Xeon).", "searches for saddles and their ends with a learned potential, and not DFT (68 atoms): 20 s on one shared H100.", "rev-vdW-DF2 force constants of an adsorbate by finite differences in our DFT code (68 atoms): 625 s on 16 vCPUs (AMD EPYC)."]}